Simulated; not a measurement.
{"formula": "Y5Ge2O12", "space_group": "C2/m", "property": "magnetic moments under pressure", "method": {"name": "r²SCAN, from cells of slightly less and more volume with the shape and atoms relaxed, at 0 K", "program": "dft", "known_error": "In our tests of r²SCAN on three strongly magnetic metals, the net moment's fall with pressure was within 12% of the measured one in two of them, but three times too small in YFe₂, and in 29 crystals whose d ln m/d ln V was 1 or more, another meta-GGA found no magnetic order in half, and typically differed by a factor of two in the rest."}, "notes": ["The remaining notes are on the crystal's structure and ground state.", "Without a U, r²SCAN can turn an insulating oxide or halide with moments into a metal.", "r²SCAN can give a metal moments that are too large, or that the real one lacks, and can choose the wrong order."], "values": {"log_moment_slope_with_log_volume": 0.14, "hydrostatic_bulk_modulus_GPa": 166}, "structure": {"cell": {"a": 12.229, "b": 5.727, "c": 7.209, "beta": 107.14}, "sites": [["Y", "2a", 0, 0, 0], ["Y", "4i", 0.3059, 0, 0.1428], ["Y", "4i", 0.3061, 0, 0.6637], ["Ge", "4h", 0, 0.2453, 0.5], ["O", "4i", 0, 0, 0.6775], ["O", "4i", 0.4995, 0, 0.6786], ["O", "8j", 0.1531, 0.2495, 0.0757], ["O", "8j", 0.1591, 0.2594, 0.5801]], "relaxed_in": "r²SCAN", "starting_structure": "a calculated one from the Alexandria database"}, "ground_state": {"method": "r²SCAN", "program": "dft", "energy_above_hull_meV_per_atom": 36, "magnetic_order": "ferromagnetic", "kind_of_order_is_decided_in_this_method": false}, "notes_on_the_results": {"notes": ["With 2% less and more volume (steps of 0.02 in ln V), and the shape and atoms relaxed, in the same magnetic order, the pressure changes by +3.47 and −3.18 GPa, which is a bulk modulus of 166 GPa. Each 1% of volume changes a by 0.26%, b by 0.32% and c by 0.43%, and the angles too.", "The integral of the spin density's size, which is 0.06 μB per atom, changes by −0.29% when squeezed and by +0.27% when stretched, so d ln m/d ln V is 0.14. The net moment doesn't change."]}, "run_times": {"this_property": ["r²SCAN relaxation in a fixed cell, 7 runs (19 atoms, 450 k-points, spin-polarised): from 90 s (2 steps) to 4.0 min (3 steps) on 16 vCPUs (AMD EPYC), summing to 18 min."]}}